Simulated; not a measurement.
{"formula": "Pb6LaO7Cl", "space_group": "C2/m", "property": "refractive index and optical absorption", "method": {"name": "r²SCAN+rVV10 by independent particles, moved to HSE06's gap, without excitons, local fields, phonons or spin–orbit coupling", "program": "dft", "known_error": "In our tests on 54 crystals with direct gaps over 1.2 eV, it missed the refractive index measured below the gap by 3% on average, while Abbe numbers were about a quarter too high, and absorption near the edge was often only half the measured."}, "notes": ["Local fields would lower the index and the absorption most for light polarised perpendicular to its layers. In our tests on four layered semiconductors, that index less the one within the layers was 0.2 to 0.6 too high, so a large birefringence may be half the real one, and a small one many times too small or of the wrong sign. If p, d or f levels of Pb form a band edge, spin–orbit coupling mixes them, which can brighten a weak or forbidden transition, though not one that parity forbids, and can shrink the spread between polarisations. r²SCAN+rVV10 misplaces the f levels of La, so the transitions from or to them are unreliable.", "The onsets share the error of HSE06's gap. In our tests on 150 semiconductors to which it gave 1 to 4 eV, HSE06 missed the measured gap by 0.3 eV on average, and was up to about 1 eV too narrow in ionic ones.", "In our tests on five halides of Tl or Pb, HSE06's gap with the coupling was 0.4 to 1.0 eV narrower than the measured one.", "Coordinates of k are in the reciprocal axes of the conventional cell.", "The remaining notes are on the crystal's structure and ground state.", "The gap in r²SCAN+rVV10 is typically 20 to 30% too narrow, by our tests."], "caution": "Some of these results are doubtful; see the notes after them.", "values": {"refractive_index_at_long_wavelengths": 2.29, "electronic_permittivity": 5.26, "refractive_index_at_589_nm": 2.42, "refractive_index_at_589_nm_by_polarisation": {"at 45° from a": 2.39, "at 16° from c": 2.4, "along b": 2.46}, "birefringence_at_long_wavelengths": 0.056, "birefringence_at_589_nm": 0.073, "abbe_number": 13, "onset_of_direct_absorption_at_1_per_μm_eV": 3.18, "onset_above_band_gap_eV": 0.21, "onset_of_direct_absorption_at_10_per_μm_eV": 3.68, "direct_absorption_at_589_nm_per_μm": 0, "efficiency_of_an_ideal_solar_cell_0.5_μm_thick_by_direct_absorption_percent": 2.7}, "structure": {"cell": {"a": 18.389, "b": 8.098, "c": 9.378, "beta": 118.43}, "sites": [["Pb", "4i", 0.0487, 0, 0.8219], ["Pb", "4i", 0.2013, 0, 0.2811], ["Pb", "4i", 0.3443, 0, 0.78], ["Pb", "4i", 0.4426, 0, 0.2402], ["Pb", "8j", 0.1275, 0.236, 0.5466], ["La", "4e", 0.25, 0.25, 0], ["O", "4i", 0.1774, 0, 0.0314], ["O", "4i", 0.3326, 0, 0.0062], ["O", "4i", 0.3479, 0, 0.3746], ["O", "8j", 0.1048, 0.2206, 0.7538], ["O", "8j", 0.2427, 0.2821, 0.27], ["Cl", "4g", 0, 0.274, 0]], "relaxed_in": "r²SCAN+rVV10", "starting_structure": "a measured one from the Crystallography Open Database"}, "ground_state": {"method": "r²SCAN+rVV10", "program": "dft", "energy_above_hull_meV_per_atom": 3, "magnetic_order": "none"}, "notes_on_the_results": {"notes": ["Every transition is moved up by 0.57 eV, which makes the least direct gap 3.12 eV, as in HSE06. The band gap in HSE06 is 2.97 eV, and without phonons nothing is absorbed between the two.", "The transition across r²SCAN+rVV10's least direct gap, at a point near k = (1.17, 0, −0.33), is weak: its Kane energy 2|p|²/m is 0.03 eV, as a mean over polarisations. The first transition at that point whose mean Kane energy is 1 eV or more lies 1.29 eV higher.", "Some polarisation reaches 1 per μm at 3.16 eV, and at 3.45 eV all of them do, a spread of 0.29 eV. The first polarisation lies at 16° from a and the last along b, 90° apart.", "Up to 10 eV, the mean ε₂, smoothed by 0.1 eV, has a peak of 7.5 at 5.5 eV.", "Sunlight (AM1.5G) offers 2.0 mA/cm² above the band gap of 2.97 eV, of which a film 500 nm thick on a mirror, with no reflection at its front, absorbs 1.1 by direct transitions. With only the radiative loss of a perfect absorber with that gap, a film's efficiency would be 2.7%.", "Spin–orbit coupling, which is left out, narrows the least direct gap by 0.07 eV, and may move the onsets by as much."]}, "run_times": {"this_property": ["HSE06 single point with band energies (30 atoms, 16 k-points, bands at 5 k-points): 30 s on 32 vCPUs (AMD EPYC).", "r²SCAN+rVV10 single point with independent-particle optics (30 atoms, 36 k-points, 285 bands, k·p interpolation between the k-points): 76 s on 16 vCPUs (AMD EPYC).", "r²SCAN+rVV10 single point with independent-particle optics (30 atoms, 36 k-points, 1 k-point for the optics, 79 empty bands): 38 s on 16 vCPUs (AMD EPYC).", "Together these used 46 vCPU-minutes."]}}